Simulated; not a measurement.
{"formula": "KCuP3O9", "space_group": "P1", "property": "relaxed structure and formation energy", "method": {"name": "r²SCAN", "program": "dft", "known_error": "On oxides and halides in our tests, it missed measured formation enthalpies by 0.07 eV per atom and volumes by 1% on average. Its competing phases and elements may have used any of our builds. Put on one zero, their energies agreed within 0.13 meV per atom in nine of ten, but about one magnetic run in fifty ended in another state."}, "notes": ["A learned potential took the relaxation's first steps, and DFT finished it. No distortion of lower symmetry was looked for, except any that an order of spins or orbitals brings, so the crystal may be unstable against one.", "The hull is built from a list of measured and predicted phases of these elements, in the same method. Most of those were relaxed by a learned potential and then loosely by DFT, which in a few left the potential's cell as it was.", "In our tests the cohesive energies of 22 transition metals missed by 0.4 eV per atom on average, and a compound carries its elements' errors in proportion.", "A label such as P1 counts that element's sites, in the structure's order.", "The formation energy is relative to bcc K, fcc Cu, black P (measured enthalpies usually start from red P or else from white P, which lies higher) and O₂ molecules.", "Our list of phases has no other structure of this formula, so none was compared.", "r²SCAN can choose the wrong magnetic order, or give one to a crystal that really has none."], "caution": "Some of these results are doubtful; see the notes after them.", "structure": {"cell": {"a": 6.134, "b": 6.149, "c": 6.64, "alpha": 107.93, "beta": 108.12, "gamma": 105.79}, "sites": [["K", "1a", 0, 0, 0], ["Cu", "1a", 0.4978, 0.5147, 0.5085], ["P", "1a", 0.393, 0.9966, 0.5439], ["P", "1a", 0.5216, 0.4161, 0.9867], ["P", "1a", 0.9681, 0.5398, 0.3988], ["O", "1a", 0.1114, 0.7909, 0.3807], ["O", "1a", 0.1412, 0.4133, 0.4487], ["O", "1a", 0.3653, 0.1373, 0.7752], ["O", "1a", 0.3703, 0.447, 0.1204], ["O", "1a", 0.4451, 0.1606, 0.4244], ["O", "1a", 0.5667, 0.873, 0.6031], ["O", "1a", 0.6145, 0.5978, 0.8981], ["O", "1a", 0.7619, 0.3721, 0.1362], ["O", "1a", 0.8531, 0.606, 0.564]], "relaxed_in": "r²SCAN", "before_relaxation": {"source": "a calculated one from the Open Quantum Materials Database", "space_group": "R3", "cell": {"a": 9.943, "c": 6.847}, "sites": [["K", "3a", 0, 0, 0], ["Cu", "3a", 0, 0, 0.4925], ["P", "9b", 0.1103, 0.7655, 0.3625], ["O", "9b", 0.0589, 0.7089, 0.5837], ["O", "9b", 0.0813, 0.8944, 0.3079], ["O", "9b", 0.1871, 0.0621, 0.6725]]}}, "values": {"formation_energy_eV_per_atom": -2.151, "energy_above_hull_meV_per_atom": 0, "cohesive_energy_eV_per_atom": 5.04, "band_gap_eV": 1.19, "gap_is_direct": false, "least_direct_gap_eV": 1.24, "density_g_per_cm3": 2.73, "volume_Å3_per_atom": 14.77, "magnetic_order": "ferromagnetic", "kind_of_order_is_decided_in_this_method": false, "net_moment_μB_per_formula_unit": 1.0, "dimensions_of_bonding": 3, "is_polar": true, "nearest_neighbours_Å": {"P–O": 1.48, "Cu–O": 1.97, "K–O": 2.64}, "neighbours": {"K": "9 O at 2.64 to 3.15 Å", "Cu": "6 O (4 at 1.97 to 1.98 and 2 at 2.30 to 2.31 Å) [CuO₆ octahedron, uneven bonds, angles 87 to 94°]", "P1, P2 and P3": "4 O at 1.48 to 1.64 Å", "O1, O3 and O8": "2 P at 1.59 to 1.64 Å (129 to 133° apart) and 1 K at 3.09 to 3.15 Å", "O2, O5, O6 and O9": "1 P at 1.49 Å, 1 Cu at 1.97 to 1.98 Å (P–O–Cu 130 to 132°) and 1 K at 2.80 to 2.94 Å", "O4 and O7": "1 P at 1.48 Å, 1 Cu at 2.30 to 2.31 Å (P–O–Cu 125°) and 1 K at 2.64 to 2.73 Å"}, "shortest_distances_of_other_pairs_Å": {"K–Cu": 3.43}, "lowest_mixture_of_other_formulas": [{"formula": "K2CuP4O12", "space_group": "Cc", "share_of_atoms": 0.679, "formation_energy_eV_per_atom": -2.235, "structure_is_from": "the Materials Project"}, {"formula": "CuP2O6", "space_group": "C2/c", "share_of_atoms": 0.321, "formation_energy_eV_per_atom": -1.973, "structure_is_from": "the Materials Project"}], "energy_above_that_mixture_meV_per_atom": 0}, "notes_on_the_results": {"notes": ["The lowest orders that were compared lie within 1 meV per magnetic atom of each other, so in this method the crystal would order only below about 10 K, if at all, unless other pairs of spins couple more strongly.", "The crystal's relaxation began in space group R3 with 14 atoms in the primitive cell, and didn't keep that symmetry.", "Through its 6 O, Cu shares corners with 6 P. Through its 4 O, each P shares corners with 2 Cu and 2 P (P–O–P 129 to 133°). That count leaves out K.", "The magnetic order is undecided, since the lowest states are too close to rank with confidence.", "The starting structure's symmetry leaves electrons in a partly filled degenerate level, so strains that split it were tried too, and led to this state.", "The band gap is indirect, from the zone-boundary point k = (−0.5, 0.5, 0.5) to Γ. Both edges of the gap belong to the minority spin. The least direct gap within one spin lies at a point near k = (0.13, 0.14, −0.23). Here k is in the reciprocal axes of the conventional cell.", "Without a U, the gap in r²SCAN of a compound with moments on an open d shell can be several times too narrow."]}, "run_times": {"relaxation_and_ground_state": ["The learned potential PET-MAD, first guess at the structure, which DFT may not use (14 atoms): 18 s on 4 vCPUs (AMD EPYC).", "r²SCAN single point, 5 runs (14 atoms, spin-polarised): from 24 s (4×4×4 k-mesh, light settings) to 44 s (54 k-points) on 4 vCPUs, summing to 3.0 min.", "r²SCAN single point, 3 runs (spin-polarised): from 17 s (28 atoms, 54 k-points, light settings) to 12 min (56 atoms, 3×3×3 k-mesh, light settings) on 16 vCPUs (Intel Xeon), summing to 13 min.", "r²SCAN relaxation (14 atoms, 6×6×6 k-mesh, spin-polarised, 7 steps): 2.8 min on 16 vCPUs (Intel Xeon).", "r²SCAN single point (14 atoms, 5×5×5 k-mesh, light settings): 12 s on 4 vCPUs (AMD EPYC).", "r²SCAN single point, 12 runs (spin-polarised): from 5 s (14 atoms, 4×4×4 k-mesh, light settings) to 72 s (28 atoms, 100 k-points) on 16 vCPUs, summing to 4.4 min.", "r²SCAN relaxation, 2 runs (spin-polarised): 69 s (28 atoms, 48 k-points, 8 steps) and 91 s (14 atoms, 100 k-points, 15 steps) on 16 vCPUs (Intel Xeon).", "r²SCAN single point with band energies, 2 runs (14 atoms, 210 k-points, spin-polarised): 55 s (bands at 45 k-points) and 62 s (bands at 198 k-points) on 16 vCPUs (Intel Xeon).", "Together these used 6.9 vCPU-hours."]}}